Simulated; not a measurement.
{"formula": "BaV6O11", "space_group": "Cmcm", "property": "vacancy", "of": {"defect": "V vacancy", "charge": 0}, "method": {"name": "r²SCAN+U (U = 1 eV on V) supercell, relaxed in a fixed cell", "program": "dft"}, "notes": ["Only the neutral defect was calculated, though in a crystal with a gap a charged one may cost less.", "An element's sites are numbered in the order in which the structure lists them.", "The remaining notes are on the crystal's structure and ground state.", "In our tests on oxides, the gap in r²SCAN with a U missed measured ones by 0.5 eV on average, and was about as often too wide as too narrow.", "r²SCAN+U can choose the wrong magnetic order, or give one to a crystal that really has none.", "With a U, an order of the d orbitals can distort a crystal far more than it really does."], "structure": {"cell": {"a": 5.801, "b": 10.159, "c": 13.315}, "sites": [["Ba", "4c", 0, 0.1692, 0.25], ["V", "4a", 0, 0, 0], ["V", "4c", 0, 0.834, 0.25], ["V", "8d", 0.25, 0.25, 0], ["V", "8f", 0, 0.4965, 0.6469], ["O", "4c", 0, 0.6529, 0.25], ["O", "8f", 0, 0.1716, 0.5847], ["O", "8f", 0, 0.3262, 0.0765], ["O", "8g", 0.2212, 0.4279, 0.25], ["O", "16h", 0.2429, 0.0885, 0.0783]], "relaxed_in": "r²SCAN+U (U = 1 eV on V)", "starting_structure": "a calculated one from the Materials Project"}, "values": {"formation_energy_with_its_atom_put_in_its_element_eV": null, "element_as": null, "change_of_net_moment_muB": null}, "ground_state": {"method": "r²SCAN+U", "program": "dft", "energy_above_hull_meV_per_atom": 10, "magnetic_order": "ferromagnetic"}, "notes_on_the_results": {"notes": ["Its energy isn't settled. It changes the moments of atoms over 5.5 Å away by up to 0.4 μB, so the supercell has left the crystal's magnetic state. It changes how the orbitals are filled over 5.5 Å away, so the supercell has left the crystal's state. In a supercell of 108 atoms that repeats every 10.1 Å, the calculation gave 3.35 eV for the vacancy on V2, against V's fitted energy. Relaxed again without the vacancy, the supercell stays 0.11 eV above the undistorted crystal, so the vacancy is set against the undistorted one, with only 0.05 eV taken off for that. The cell's net moment changed by −5.00 μB. A lone vacancy's energy in this crystal may be very different, so nothing here counts as a value. A learned potential (PET-OMat) gave DFT its first guess. Three further starting structures for DFT, on one of the sites, had a new bond or two between the vacancy's anions. Those gave no clearly lower form.", "The remaining notes are on the crystal's structure and ground state.", "The crystal's relaxation began in space group P6_3/mmc with 36 atoms in the primitive cell, and didn't keep that symmetry."]}, "run_times": {"this_property": ["The learned potential PET-OMat, relaxations of a supercell with a vacancy (107 atoms, 4 defect positions): 94 s on 16 vCPUs (Intel Xeon).", "r²SCAN+U relaxation in a fixed cell, 21 runs (16 k-points, spin-polarised): from 3.5 min (107 atoms, 7 steps) to 88 min (108 atoms, 56 steps) on 16 vCPUs (AMD EPYC), summing to 9.4 h.", "r²SCAN+U single point, 3 runs (spin-polarised): from 21 s (36 atoms, 48 k-points) to 9.8 min (107 atoms, 45 k-points) on 16 vCPUs (AMD EPYC), summing to 13 min.", "r²SCAN+U single point (108 atoms, 45 k-points, spin-polarised): 13 min on 32 vCPUs (AMD EPYC).", "r²SCAN+U relaxation in a fixed cell, with its SCF unconverged (107 atoms, 16 k-points, spin-polarised): 58 min on 16 vCPUs (AMD EPYC).", "r²SCAN+U relaxation in a fixed cell, unfinished (107 atoms, 16 k-points, spin-polarised): 5.0 h on 16 vCPUs (AMD EPYC).", "Together these used 256 vCPU-hours.", "Its runs, timed or not, include those on the perfect crystal, but not any shared ones behind its element's energy."]}}